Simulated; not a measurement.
{"formula": "MgIn2F4", "space_group": "I4/mmm", "property": "effective masses", "method": {"name": "r²SCAN without spin–orbit coupling or phonons, as the bare bands' conductivity masses, averaged over each edge's carriers at 300 K", "program": "The DFT code and BoltzTraP2 26.3.1", "known_error": "In our tests against HSE06 with spin–orbit coupling, r²SCAN's mean masses were 8% off for the electrons of 12 semiconductors and 13% off for the holes of nine, which were mostly too light."}, "notes": ["A carrier's mass is the harmonic mean over directions.", "The distance to the next band is the least at one k-point, among the states within 0.1 eV of the edge.", "Spin–orbit coupling on its heavy atoms can change the masses markedly.", "Coordinates of k are in the reciprocal axes of the conventional cell.", "The remaining notes are on the crystal's structure and ground state.", "The gap of a halide in r²SCAN is typically 25 to 35% too narrow, by our tests."], "values": {"electron_mass_mₑ": 0.41, "electron_masses_by_direction_mₑ": {"in the ab plane": 0.34, "along c": 0.66}, "electron_density_of_states_mass_mₑ": 1.2, "effective_density_of_conduction_states_at_300_K_per_cm3": 3.1e+19, "conduction_bottom_at": "near k = (0.44, 0, 1)", "distance_to_the_next_conduction_band_eV": 0.56, "hole_mass_mₑ": 1.1, "hole_masses_by_direction_mₑ": {"in the ab plane": 0.73, "along c": 18}, "hole_density_of_states_mass_mₑ": 6.0, "effective_density_of_valence_states_at_300_K_per_cm3": 3.7e+20, "valence_top_at": "near k = (0.4, 0, 0)", "distance_to_the_next_valence_band_eV": 0.15}, "structure": {"cell": {"a": 3.931, "c": 14.96}, "sites": [["Mg", "2a", 0, 0, 0], ["In", "4e", 0, 0, 0.3519], ["F", "4c", 0, 0.5, 0], ["F", "4e", 0, 0, 0.1316]], "relaxed_in": "r²SCAN", "starting_structure": "a calculated one from the Alexandria database"}, "ground_state": {"method": "r²SCAN", "program": "dft", "energy_above_hull_meV_per_atom": 115, "magnetic_order": "none"}, "run_times": {"this_property": ["r²SCAN single point with band energies, 5 runs (7 atoms, 72 k-points): from 4 s (bands at 2 k-points) to 12 s (bands at 260 k-points) on 4 vCPUs, summing to 42 s.", "r²SCAN single point with band energies, 2 runs (7 atoms, 72 k-points, bands at 320 k-points): 4 to 6 s each on 16 vCPUs (AMD EPYC).", "BoltzTraP2, band interpolation and Boltzmann transport (7 atoms, 4 bands, 795 irreducible k-points): 41 s on 4 vCPUs (Intel Xeon).", "Together these used 8.2 vCPU-minutes."]}}